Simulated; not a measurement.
{"material": "amorphous Si₂Tm₂O₇ on 4H-SiC", "family": "amorphous insulators on GaN and silicon carbide", "design": {"channel": "4H-SiC", "host": "Si", "guest": "Tm", "share": 0.5, "nitrogen": 0}, "what": "one periodic stack of amorphous Si₂Tm₂O₇ and 4H-SiC(0001), with two interfaces", "formula": "Tm18C120H24O75Si138", "method": "Quenched from the melt with the learned potential PET-MAD, and partly relaxed in r²SCAN (our DFT code) with the channel's inner planes held. The barriers use this stack's line-up, HSE06 edges for the channel, and dielectric-dependent PBE0 edges for the vibrating glass. The channel is two mirrored halves, whose backs are capped with hydrogen and face each other across a gap.", "check_against_measurements": {"summary": "Barriers for holes were compared with 18 photoemission values from three groups, mostly of simple oxides on GaN. A change of insulator within one group's values was 0.63 eV off, against 1.03 eV for predicting no change, but among the metal oxides alone it was hardly better than predicting no change. Barriers for electrons failed the same check (1.6 eV off, no better than no change), and oxynitrides, the interface's own dipole and the other properties are unchecked.", "properties": {"barrier for holes": {"bar": "missed, with an error in a change of 0.63 eV, where 0.5 was allowed and predicting no change gives 1.03", "least_change_taken_as_resolved": "0.65 eV"}}, "failed": {"barrier for electrons": "an error in a change of 1.63 eV, against a bar of 0.50 and 1.60 for predicting no change"}}, "known_limit": "Against 12 measured cases on GaN and SiC, ten of this method's conduction edges were within about 0.8 eV, as often high as low. MgO's was about 3 eV too low, and that of an oxide of Al and Ti 1.5 eV too high. So a change in the barrier for electrons between insulators was no better than predicting none. Where our DFT code holds a lanthanide's 4f shell in the core, it uses pslibrary's PAW files with an added f projector. That projector was set by agreement with VASP, so a repeat in VASP isn't wholly independent.", "caveats": ["The learned potential treated Tm as Lu. DFT has Tm with its 4f shell in the core, so the edges leave out any 4f levels.", "By our own rule, a cell is partly crystallised if its cations' strongest Bragg peak is over half a perfect crystal's. Glassy ones have 0.15 to 0.4 of it, and some lie between.", "The hybrid's gaps of these glasses can miss those of real films by about 2 eV either way. Silica's is 9.9 eV against a measured 8.9 (Afanas'ev and Stesmans, 2000), and MgO's barriers on GaN are 2.3 eV for holes and 0.1 for electrons, against a measured 1.2 and 2.8 (Supardan and colleagues, 2019)."], "against_photoemission": "This very pair wasn't compared. In the check's SiO₂ on 4H-SiC, the insulator's conduction edge over the channel's valence edge is 0.13 eV above one group's measured value, and the barrier for holes is 0.88 eV above one group's measured value. This design may miss by another amount.", "quench_ps": 13.8, "partly_crystallised": false, "strongest_bragg_peak_of_the_cations": 0.239, "barriers_ev": {"electrons": 1.867, "holes": 2.292}, "r2scan_gap_at_one_k_point_ev": 1.719, "largest_force_left_ev_angstrom": 0.101, "structure_from_learned_potential": {"lattice_angstrom": [[9.228, 5.328, 0.0], [-9.228, 5.328, 0.0], [0.0, 0.0, 45.011]], "sites_fractional": [["Si", 0.9997, 0.5013, 0.6054], ["Si", 0.1631, 0.8306, 0.6094], ["Si", 0.9967, 0.0013, 0.6112], ["Si", 0.1686, 0.3458, 0.611], ["Si", 0.3381, 0.6743, 0.6081], ["Si", 0.3315, 0.1685, 0.6016], ["Si", 0.4994, 0.5049, 0.6098], ["Si", 0.6683, 0.8371, 0.6106], ["Si", 0.5066, 0.0018, 0.6078], ["Si", 0.663, 0.3294, 0.6106], ["Si", 0.8347, 0.6683, 0.6092], ["Si", 0.8349, 0.1698, 0.61], ["C", 0.1681, 0.6702, 0.594], ["C", 0.332, 0.9995, 0.5963], ["C", 0.1653, 0.1716, 0.5971], ["C", 0.3345, 0.5047, 0.5946], ["C", 0.5036, 0.836, 0.5938], ["C", 0.5004, 0.3353, 0.5958], ["C", 0.6687, 0.669, 0.596], ["C", 0.8342, 0.0033, 0.5953], ["C", 0.6694, 0.1706, 0.5949], ["C", 0.8282, 0.498, 0.595], ["C", 0.0011, 0.8365, 0.5956], ["C", 0.0004, 0.3346, 0.5947], ["Si", 0.1671, 0.6675, 0.5524], ["Si", 0.3325, 0.9988, 0.5525], ["Si", 0.1655, 0.1677, 0.553], ["Si", 0.3334, 0.5011, 0.5531], ["Si", 0.5014, 0.8336, 0.5527], ["Si", 0.5009, 0.3344, 0.5525], ["Si", 0.6671, 0.6677, 0.5536], ["Si", 0.8329, 0.0002, 0.5536], ["Si", 0.6681, 0.1677, 0.553], ["Si", 0.8315, 0.499, 0.5529], ["Si", 0.9996, 0.8337, 0.5533], ["Si", 0.0001, 0.3331, 0.5529], ["C", 0.1667, 0.5, 0.539], ["C", 0.3333, 0.8333, 0.539], ["C", 0.1667, 1.0, 0.539], ["C", 0.3333, 0.3333, 0.539], ["C", 0.5, 0.6667, 0.539], ["C", 0.5, 0.1667, 0.539], ["C", 0.6667, 0.5, 0.539], ["C", 0.8333, 0.8333, 0.539], ["C", 0.6667, 1.0, 0.539], ["C", 0.8333, 0.3333, 0.539], ["C", 0.0, 0.6667, 0.539], ["C", 0.0, 0.1667, 0.539], ["Si", 0.1667, 0.5, 0.497], ["Si", 0.3333, 0.8333, 0.497], ["Si", 0.1667, 1.0, 0.497], ["Si", 0.3333, 0.3333, 0.497], ["Si", 0.5, 0.6667, 0.497], ["Si", 0.5, 0.1667, 0.497], ["Si", 0.6667, 0.5, 0.497], ["Si", 0.8333, 0.8333, 0.497], ["Si", 0.6667, 1.0, 0.497], ["Si", 0.8333, 0.3333, 0.497], ["Si", 0.0, 0.6667, 0.497], ["Si", 0.0, 0.1667, 0.497], ["C", 0.1667, 0.6667, 0.4829], ["C", 0.3333, 0.0, 0.4829], ["C", 0.1667, 0.1667, 0.4829], ["C", 0.3333, 0.5, 0.4829], ["C", 0.5, 0.8333, 0.4829], ["C", 0.5, 0.3333, 0.4829], ["C", 0.6667, 0.6667, 0.4829], ["C", 0.8333, 0.0, 0.4829], ["C", 0.6667, 0.1667, 0.4829], ["C", 0.8333, 0.5, 0.4829], ["C", 0.0, 0.8333, 0.4829], ["C", 0.0, 0.3333, 0.4829], ["Si", 0.1667, 0.6667, 0.441], ["Si", 0.3333, 0.0, 0.441], ["Si", 0.1667, 0.1667, 0.441], ["Si", 0.3333, 0.5, 0.441], ["Si", 0.5, 0.8333, 0.441], ["Si", 0.5, 0.3333, 0.441], ["Si", 0.6667, 0.6667, 0.441], ["Si", 0.8333, 0.0, 0.441], ["Si", 0.6667, 0.1667, 0.441], ["Si", 0.8333, 0.5, 0.441], ["Si", 0.0, 0.8333, 0.441], ["Si", 0.0, 0.3333, 0.441], ["C", 1.0, 0.5, 0.4272], ["C", 0.1667, 0.8333, 0.4272], ["C", 0.0, 0.0, 0.4272], ["C", 0.1667, 0.3333, 0.4272], ["C", 0.3333, 0.6667, 0.4272], ["C", 0.3333, 0.1667, 0.4272], ["C", 0.5, 0.5, 0.4272], ["C", 0.6667, 0.8333, 0.4272], ["C", 0.5, 1.0, 0.4272], ["C", 0.6667, 0.3333, 0.4272], ["C", 0.8333, 0.6667, 0.4272], ["C", 0.8333, 0.1667, 0.4272], ["Si", 1.0, 0.5, 0.3851], ["Si", 0.1667, 0.8333, 0.3851], ["Si", 0.0, 0.0, 0.3851], ["Si", 0.1667, 0.3333, 0.3851], ["Si", 0.3333, 0.6667, 0.3851], ["Si", 0.3333, 0.1667, 0.3851], ["Si", 0.5, 0.5, 0.3851], ["Si", 0.6667, 0.8333, 0.3851], ["Si", 0.5, 1.0, 0.3851], ["Si", 0.6667, 0.3333, 0.3851], ["Si", 0.8333, 0.6667, 0.3851], ["Si", 0.8333, 0.1667, 0.3851], ["C", 0.1667, 0.6667, 0.3711], ["C", 0.3333, 0.0, 0.3711], ["C", 0.1667, 0.1667, 0.3711], ["C", 0.3333, 0.5, 0.3711], ["C", 0.5, 0.8333, 0.3711], ["C", 0.5, 0.3333, 0.3711], ["C", 0.6667, 0.6667, 0.3711], ["C", 0.8333, 0.0, 0.3711], ["C", 0.6667, 0.1667, 0.3711], ["C", 0.8333, 0.5, 0.3711], ["C", 0.0, 0.8333, 0.3711], ["C", 0.0, 0.3333, 0.3711], ["H", 0.1667, 0.6667, 0.3473], ["H", 0.3333, 0.0, 0.3473], ["H", 0.1667, 0.1667, 0.3473], ["H", 0.3333, 0.5, 0.3473], ["H", 0.5, 0.8333, 0.3473], ["H", 0.5, 0.3333, 0.3473], ["H", 0.6667, 0.6667, 0.3473], ["H", 0.8333, 0.0, 0.3473], ["H", 0.6667, 0.1667, 0.3473], ["H", 0.8333, 0.5, 0.3473], ["H", 0.0, 0.8333, 0.3473], ["H", 0.0, 0.3333, 0.3473], ["Si", 0.9969, 0.4995, 0.9974], ["Si", 0.1606, 0.834, 0.0002], ["Si", 0.9962, 0.0005, 0.0017], ["Si", 0.1657, 0.3362, 0.9983], ["Si", 0.3304, 0.6698, 0.9977], ["Si", 0.3257, 0.168, 0.9996], ["Si", 0.4991, 0.5022, 0.9993], ["Si", 0.6639, 0.8351, 0.0012], ["Si", 0.4966, 0.001, 0.0025], ["Si", 0.6613, 0.3374, 0.9989], ["Si", 0.8348, 0.6691, 0.0017], ["Si", 0.8274, 0.1652, 0.9991], ["C", 0.163, 0.6673, 0.0126], ["C", 0.3286, 0.001, 0.0133], ["C", 0.1624, 0.1685, 0.014], ["C", 0.3332, 0.504, 0.0127], ["C", 0.4961, 0.833, 0.0147], ["C", 0.4951, 0.3337, 0.0135], ["C", 0.6658, 0.6682, 0.0135], ["C", 0.8304, 0.0019, 0.0145], ["C", 0.6642, 0.1711, 0.0136], ["C", 0.8309, 0.4995, 0.0132], ["C", 0.9987, 0.8353, 0.0157], ["C", 0.996, 0.3327, 0.0122], ["Si", 0.1659, 0.6664, 0.0553], ["Si", 0.3322, 0.0, 0.056], ["Si", 0.1661, 0.1675, 0.0559], ["Si", 0.3334, 0.501, 0.0552], ["Si", 0.4988, 0.8324, 0.0563], ["Si", 0.499, 0.3333, 0.0558], ["Si", 0.6662, 0.6668, 0.056], ["Si", 0.8331, 0.0008, 0.0563], ["Si", 0.6669, 0.1682, 0.0559], ["Si", 0.8332, 0.4995, 0.0556], ["Si", 0.0001, 0.8335, 0.0568], ["Si", 0.9992, 0.3331, 0.055], ["C", 0.1667, 0.5, 0.0698], ["C", 0.3333, 0.8333, 0.0698], ["C", 0.1667, 1.0, 0.0698], ["C", 0.3333, 0.3333, 0.0698], ["C", 0.5, 0.6667, 0.0698], ["C", 0.5, 0.1667, 0.0698], ["C", 0.6667, 0.5, 0.0698], ["C", 0.8333, 0.8333, 0.0698], ["C", 0.6667, 1.0, 0.0698], ["C", 0.8333, 0.3333, 0.0698], ["C", 0.0, 0.6667, 0.0698], ["C", 0.0, 0.1667, 0.0698], ["Si", 0.1667, 0.5, 0.1119], ["Si", 0.3333, 0.8333, 0.1119], ["Si", 0.1667, 1.0, 0.1119], ["Si", 0.3333, 0.3333, 0.1119], ["Si", 0.5, 0.6667, 0.1119], ["Si", 0.5, 0.1667, 0.1119], ["Si", 0.6667, 0.5, 0.1119], ["Si", 0.8333, 0.8333, 0.1119], ["Si", 0.6667, 1.0, 0.1119], ["Si", 0.8333, 0.3333, 0.1119], ["Si", 0.0, 0.6667, 0.1119], ["Si", 0.0, 0.1667, 0.1119], ["C", 0.1667, 0.6667, 0.1259], ["C", 0.3333, 0.0, 0.1259], ["C", 0.1667, 0.1667, 0.1259], ["C", 0.3333, 0.5, 0.1259], ["C", 0.5, 0.8333, 0.1259], ["C", 0.5, 0.3333, 0.1259], ["C", 0.6667, 0.6667, 0.1259], ["C", 0.8333, 0.0, 0.1259], ["C", 0.6667, 0.1667, 0.1259], ["C", 0.8333, 0.5, 0.1259], ["C", 0.0, 0.8333, 0.1259], ["C", 0.0, 0.3333, 0.1259], ["Si", 0.1667, 0.6667, 0.1678], ["Si", 0.3333, 0.0, 0.1678], ["Si", 0.1667, 0.1667, 0.1678], ["Si", 0.3333, 0.5, 0.1678], ["Si", 0.5, 0.8333, 0.1678], ["Si", 0.5, 0.3333, 0.1678], ["Si", 0.6667, 0.6667, 0.1678], ["Si", 0.8333, 0.0, 0.1678], ["Si", 0.6667, 0.1667, 0.1678], ["Si", 0.8333, 0.5, 0.1678], ["Si", 0.0, 0.8333, 0.1678], ["Si", 0.0, 0.3333, 0.1678], ["C", 1.0, 0.5, 0.1817], ["C", 0.1667, 0.8333, 0.1817], ["C", 0.0, 0.0, 0.1817], ["C", 0.1667, 0.3333, 0.1817], ["C", 0.3333, 0.6667, 0.1817], ["C", 0.3333, 0.1667, 0.1817], ["C", 0.5, 0.5, 0.1817], ["C", 0.6667, 0.8333, 0.1817], ["C", 0.5, 1.0, 0.1817], ["C", 0.6667, 0.3333, 0.1817], ["C", 0.8333, 0.6667, 0.1817], ["C", 0.8333, 0.1667, 0.1817], ["Si", 1.0, 0.5, 0.2238], ["Si", 0.1667, 0.8333, 0.2238], ["Si", 0.0, 0.0, 0.2238], ["Si", 0.1667, 0.3333, 0.2238], ["Si", 0.3333, 0.6667, 0.2238], ["Si", 0.3333, 0.1667, 0.2238], ["Si", 0.5, 0.5, 0.2238], ["Si", 0.6667, 0.8333, 0.2238], ["Si", 0.5, 1.0, 0.2238], ["Si", 0.6667, 0.3333, 0.2238], ["Si", 0.8333, 0.6667, 0.2238], ["Si", 0.8333, 0.1667, 0.2238], ["C", 0.1667, 0.6667, 0.2378], ["C", 0.3333, 0.0, 0.2378], ["C", 0.1667, 0.1667, 0.2378], ["C", 0.3333, 0.5, 0.2378], ["C", 0.5, 0.8333, 0.2378], ["C", 0.5, 0.3333, 0.2378], ["C", 0.6667, 0.6667, 0.2378], ["C", 0.8333, 0.0, 0.2378], ["C", 0.6667, 0.1667, 0.2378], ["C", 0.8333, 0.5, 0.2378], ["C", 0.0, 0.8333, 0.2378], ["C", 0.0, 0.3333, 0.2378], ["H", 0.1667, 0.6667, 0.2615], ["H", 0.3333, 0.0, 0.2615], ["H", 0.1667, 0.1667, 0.2615], ["H", 0.3333, 0.5, 0.2615], ["H", 0.5, 0.8333, 0.2615], ["H", 0.5, 0.3333, 0.2615], ["H", 0.6667, 0.6667, 0.2615], ["H", 0.8333, 0.0, 0.2615], ["H", 0.6667, 0.1667, 0.2615], ["H", 0.8333, 0.5, 0.2615], ["H", 0.0, 0.8333, 0.2615], ["H", 0.0, 0.3333, 0.2615], ["O", 0.708, 0.5329, 0.917], ["Tm", 0.9102, 0.5153, 0.9192], ["O", 0.8405, 0.181, 0.6464], ["O", 0.9805, 0.0693, 0.835], ["Tm", 0.8325, 0.9955, 0.6753], ["O", 0.3363, 0.0522, 0.9148], ["O", 0.6534, 0.3544, 0.9621], ["O", 0.5948, 0.9247, 0.7097], ["O", 0.982, 0.5904, 0.6917], ["O", 0.9842, 0.3803, 0.7868], ["O", 0.6214, 0.3819, 0.8566], ["Tm", 0.1943, 0.8549, 0.7762], ["O", 0.2119, 0.2572, 0.7986], ["O", 0.7181, 0.2672, 0.8996], ["Tm", 0.5945, 0.8986, 0.8729], ["Tm", 0.1942, 0.4909, 0.9298], ["O", 0.8627, 0.6676, 0.6455], ["O", 0.2914, 0.6634, 0.7009], ["O", 0.492, 0.5009, 0.6451], ["Si", 0.12, 0.2649, 0.7224], ["O", 0.1693, 0.3725, 0.6464], ["O", 0.7317, 0.8093, 0.8681], ["O", 0.403, 0.8607, 0.7991], ["Si", 0.5829, 0.4303, 0.9403], ["O", 0.9866, 0.2251, 0.7004], ["O", 0.507, 0.5723, 0.7175], ["Si", 0.4421, 0.4006, 0.7187], ["Si", 0.8515, 0.2502, 0.886], ["O", 0.9597, 0.8272, 0.9161], ["O", 0.8525, 0.8906, 0.7159], ["Tm", 0.1779, 0.0725, 0.8279], ["O", 0.2997, 0.0831, 0.786], ["Si", 0.3624, 0.5548, 0.8587], ["Tm", 0.5612, 0.078, 0.732], ["O", 0.1426, 0.6342, 0.7538], ["Si", 0.9872, 0.8371, 0.9505], ["O", 0.1418, 0.8428, 0.9628], ["O", 0.6048, 0.1006, 0.7773], ["O", 0.0842, 0.1211, 0.7406], ["Si", 0.1281, 0.4856, 0.7703], ["O", 0.3244, 0.6784, 0.9614], ["Tm", 0.7784, 0.8736, 0.8156], ["O", 0.9971, 0.4977, 0.9613], ["Tm", 0.5025, 0.1609, 0.8794], ["O", 0.9459, 0.6231, 0.8689], ["O", 0.1938, 0.4527, 0.852], ["Tm", 0.3505, 0.5288, 0.672], ["O", 0.6478, 0.3162, 0.6476], ["O", 0.1749, 0.3456, 0.9629], ["O", 0.7151, 0.2612, 0.7011], ["Si", 0.2961, 0.1702, 0.9276], ["O", 0.1473, 0.6637, 0.9117], ["O", 0.993, 0.0043, 0.6467], ["O", 0.487, 0.3548, 0.8041], ["Tm", 0.2039, 0.6894, 0.8659], ["Si", 0.583, 0.2574, 0.6814], ["Si", 0.647, 0.987, 0.9511], ["O", 0.4503, 0.0985, 0.6903], ["O", 0.498, 0.0946, 0.8345], ["Si", 0.9891, 0.7452, 0.8426], ["O", 0.9906, 0.3725, 0.9054], ["O", 0.3433, 0.2205, 0.8552], ["O", 0.4104, 0.3171, 0.7501], ["Tm", 0.3344, 0.8588, 0.9281], ["O", 0.6604, 0.8522, 0.965], ["O", 0.2625, 0.5566, 0.7943], ["Si", 0.5494, 0.0246, 0.8093], ["O", 0.5759, 0.7249, 0.7919], ["Tm", 0.3891, 0.8755, 0.6766], ["O", 0.9888, 0.9775, 0.9655], ["Si", 0.2933, 0.7216, 0.7335], ["O", 0.4498, 0.3214, 0.9184], ["O", 0.6729, 0.8445, 0.6463], ["O", 0.1561, 0.1563, 0.9118], ["Tm", 0.0287, 0.291, 0.8242], ["Si", 0.4181, 0.711, 0.7968], ["O", 0.9977, 0.5153, 0.6417], ["O", 0.877, 0.2911, 0.8515], ["O", 0.4816, 0.5067, 0.8513], ["Si", 0.4801, 0.3581, 0.8396], ["O", 0.7923, 0.1343, 0.9626], ["Si", 0.9496, 0.9546, 0.7463], ["O", 0.5765, 0.941, 0.9191], ["O", 0.4143, 0.7012, 0.8379], ["O", 0.0196, 0.8666, 0.761], ["O", 0.1187, 0.758, 0.8214], ["O", 0.3455, 0.6914, 0.6442], ["Tm", 0.6304, 0.782, 0.7401], ["O", 0.3221, 0.8873, 0.7326], ["O", 0.367, 0.6112, 0.8923], ["O", 0.6575, 0.9799, 0.8266], ["Tm", 0.9203, 0.3599, 0.6794], ["O", 0.3128, 0.1671, 0.9638], ["O", 0.4154, 0.7244, 0.7551], ["Tm", 0.9653, 0.9968, 0.8881], ["O", 0.5422, 0.3689, 0.697], ["O", 0.8237, 0.9416, 0.7691], ["Si", 0.997, 0.6552, 0.6598], ["O", 0.5059, 0.9954, 0.966], ["O", 0.1499, 0.8031, 0.6473], ["Si", 0.3474, 0.2555, 0.7828], ["O", 0.5173, 0.5041, 0.9628], ["O", 0.5104, 0.0035, 0.6428], ["O", 0.1578, 0.4055, 0.7426], ["O", 0.068, 0.9024, 0.8593], ["O", 0.8393, 0.7088, 0.8269], ["O", 0.2759, 0.3299, 0.7037], ["Tm", 0.7203, 0.6037, 0.8717], ["O", 0.3797, 0.8855, 0.8794], ["O", 0.8208, 0.0843, 0.8896], ["O", 0.8592, 0.6854, 0.9654]]}, "structure_after_r2scan": {"lattice_angstrom": [[9.228, 5.328, 0.0], [-9.228, 5.328, 0.0], [0.0, 0.0, 45.011]], "sites_fractional": [["Si", 0.9983, 0.4985, 0.605], ["Si", 0.1619, 0.828, 0.6086], ["Si", 0.9969, 0.998, 0.6115], ["Si", 0.1677, 0.3432, 0.6116], ["Si", 0.3368, 0.6706, 0.6086], ["Si", 0.3314, 0.1665, 0.6021], ["Si", 0.5012, 0.5008, 0.6093], ["Si", 0.6681, 0.8342, 0.611], ["Si", 0.5027, 0.9967, 0.6083], ["Si", 0.663, 0.3247, 0.6106], ["Si", 0.834, 0.6648, 0.6094], ["Si", 0.835, 0.1655, 0.6105], ["C", 0.1675, 0.6672, 0.5939], ["C", 0.3306, 0.9973, 0.5958], ["C", 0.165, 0.1697, 0.5973], ["C", 0.3346, 0.5017, 0.5951], ["C", 0.5024, 0.8328, 0.5941], ["C", 0.501, 0.3318, 0.5953], ["C", 0.6689, 0.6668, 0.596], ["C", 0.8342, 0.0002, 0.5955], ["C", 0.6679, 0.165, 0.5954], ["C", 0.8272, 0.4951, 0.5949], ["C", 0.9997, 0.8331, 0.5954], ["C", 0.9998, 0.3322, 0.5949], ["Si", 0.1671, 0.667, 0.5525], ["Si", 0.3324, 0.9987, 0.5524], ["Si", 0.1656, 0.1675, 0.5532], ["Si", 0.3334, 0.5007, 0.5534], ["Si", 0.5015, 0.8331, 0.553], ["Si", 0.5009, 0.3336, 0.5525], ["Si", 0.6673, 0.6675, 0.5537], ["Si", 0.8328, 0.9996, 0.5538], ["Si", 0.6679, 0.1664, 0.5534], ["Si", 0.831, 0.4984, 0.553], ["Si", 0.9992, 0.833, 0.5533], ["Si", 0.0001, 0.3326, 0.5531], ["C", 0.1667, 0.5, 0.539], ["C", 0.3333, 0.8333, 0.539], ["C", 0.1667, 1.0, 0.539], ["C", 0.3333, 0.3333, 0.539], ["C", 0.5, 0.6667, 0.539], ["C", 0.5, 0.1667, 0.539], ["C", 0.6667, 0.5, 0.539], ["C", 0.8333, 0.8333, 0.539], ["C", 0.6667, 1.0, 0.539], ["C", 0.8333, 0.3333, 0.539], ["C", 0.0, 0.6667, 0.539], ["C", 0.0, 0.1667, 0.539], ["Si", 0.1667, 0.5, 0.497], ["Si", 0.3333, 0.8333, 0.497], ["Si", 0.1667, 1.0, 0.497], ["Si", 0.3333, 0.3333, 0.497], ["Si", 0.5, 0.6667, 0.497], ["Si", 0.5, 0.1667, 0.497], ["Si", 0.6667, 0.5, 0.497], ["Si", 0.8333, 0.8333, 0.497], ["Si", 0.6667, 1.0, 0.497], ["Si", 0.8333, 0.3333, 0.497], ["Si", 0.0, 0.6667, 0.497], ["Si", 0.0, 0.1667, 0.497], ["C", 0.1667, 0.6667, 0.4829], ["C", 0.3333, 0.0, 0.4829], ["C", 0.1667, 0.1667, 0.4829], ["C", 0.3333, 0.5, 0.4829], ["C", 0.5, 0.8333, 0.4829], ["C", 0.5, 0.3333, 0.4829], ["C", 0.6667, 0.6667, 0.4829], ["C", 0.8333, 0.0, 0.4829], ["C", 0.6667, 0.1667, 0.4829], ["C", 0.8333, 0.5, 0.4829], ["C", 0.0, 0.8333, 0.4829], ["C", 0.0, 0.3333, 0.4829], ["Si", 0.1667, 0.6667, 0.441], ["Si", 0.3333, 0.0, 0.441], ["Si", 0.1667, 0.1667, 0.441], ["Si", 0.3333, 0.5, 0.441], ["Si", 0.5, 0.8333, 0.441], ["Si", 0.5, 0.3333, 0.441], ["Si", 0.6667, 0.6667, 0.441], ["Si", 0.8333, 0.0, 0.441], ["Si", 0.6667, 0.1667, 0.441], ["Si", 0.8333, 0.5, 0.441], ["Si", 0.0, 0.8333, 0.441], ["Si", 0.0, 0.3333, 0.441], ["C", 1.0, 0.5, 0.4272], ["C", 0.1667, 0.8333, 0.4272], ["C", 0.0, 0.0, 0.4272], ["C", 0.1667, 0.3333, 0.4272], ["C", 0.3333, 0.6667, 0.4272], ["C", 0.3333, 0.1667, 0.4272], ["C", 0.5, 0.5, 0.4272], ["C", 0.6667, 0.8333, 0.4272], ["C", 0.5, 1.0, 0.4272], ["C", 0.6667, 0.3333, 0.4272], ["C", 0.8333, 0.6667, 0.4272], ["C", 0.8333, 0.1667, 0.4272], ["Si", 1.0, 0.5, 0.3851], ["Si", 0.1667, 0.8333, 0.3851], ["Si", 0.0, 0.0, 0.3851], ["Si", 0.1667, 0.3333, 0.3851], ["Si", 0.3333, 0.6667, 0.3851], ["Si", 0.3333, 0.1667, 0.3851], ["Si", 0.5, 0.5, 0.3851], ["Si", 0.6667, 0.8333, 0.3851], ["Si", 0.5, 1.0, 0.3851], ["Si", 0.6667, 0.3333, 0.3851], ["Si", 0.8333, 0.6667, 0.3851], ["Si", 0.8333, 0.1667, 0.3851], ["C", 0.1667, 0.6667, 0.3711], ["C", 0.3333, 0.0, 0.3711], ["C", 0.1667, 0.1667, 0.3711], ["C", 0.3333, 0.5, 0.3711], ["C", 0.5, 0.8333, 0.3711], ["C", 0.5, 0.3333, 0.3711], ["C", 0.6667, 0.6667, 0.3711], ["C", 0.8333, 0.0, 0.3711], ["C", 0.6667, 0.1667, 0.3711], ["C", 0.8333, 0.5, 0.3711], ["C", 0.0, 0.8333, 0.3711], ["C", 0.0, 0.3333, 0.3711], ["H", 0.1667, 0.6667, 0.3473], ["H", 0.3333, 0.0, 0.3473], ["H", 0.1667, 0.1667, 0.3473], ["H", 0.3333, 0.5, 0.3473], ["H", 0.5, 0.8333, 0.3473], ["H", 0.5, 0.3333, 0.3473], ["H", 0.6667, 0.6667, 0.3473], ["H", 0.8333, 0.0, 0.3473], ["H", 0.6667, 0.1667, 0.3473], ["H", 0.8333, 0.5, 0.3473], ["H", 0.0, 0.8333, 0.3473], ["H", 0.0, 0.3333, 0.3473], ["Si", 0.9983, 0.4988, 0.9978], ["Si", 0.1637, 0.8317, 0.0006], ["Si", 0.9989, 0.9985, 0.001], ["Si", 0.1684, 0.3345, 0.9983], ["Si", 0.3329, 0.6666, 0.9975], ["Si", 0.3291, 0.1661, 0.9994], ["Si", 0.5032, 0.5006, 0.9989], ["Si", 0.6659, 0.8347, 0.0009], ["Si", 0.4984, 0.9991, 0.0026], ["Si", 0.6642, 0.3348, 0.9998], ["Si", 0.836, 0.6682, 0.0019], ["Si", 0.8304, 0.165, 0.9996], ["C", 0.166, 0.6657, 0.0127], ["C", 0.331, 0.9996, 0.0134], ["C", 0.1648, 0.1667, 0.0136], ["C", 0.3363, 0.5021, 0.0125], ["C", 0.4978, 0.8314, 0.0146], ["C", 0.4972, 0.3322, 0.0135], ["C", 0.6672, 0.6678, 0.0134], ["C", 0.8335, 0.0008, 0.0142], ["C", 0.6659, 0.169, 0.0139], ["C", 0.8323, 0.4989, 0.0137], ["C", 0.001, 0.834, 0.0157], ["C", 0.9987, 0.3322, 0.0123], ["Si", 0.1665, 0.6662, 0.0552], ["Si", 0.3325, 0.9997, 0.0559], ["Si", 0.1663, 0.1669, 0.0556], ["Si", 0.3342, 0.5007, 0.055], ["Si", 0.4989, 0.8319, 0.0561], ["Si", 0.4991, 0.3331, 0.0556], ["Si", 0.6662, 0.6668, 0.0558], ["Si", 0.8337, 0.0005, 0.056], ["Si", 0.6671, 0.1678, 0.056], ["Si", 0.8334, 0.4994, 0.0557], ["Si", 0.0005, 0.8334, 0.0567], ["Si", 0.9995, 0.3329, 0.055], ["C", 0.1667, 0.5, 0.0698], ["C", 0.3333, 0.8333, 0.0698], ["C", 0.1667, 1.0, 0.0698], ["C", 0.3333, 0.3333, 0.0698], ["C", 0.5, 0.6667, 0.0698], ["C", 0.5, 0.1667, 0.0698], ["C", 0.6667, 0.5, 0.0698], ["C", 0.8333, 0.8333, 0.0698], ["C", 0.6667, 1.0, 0.0698], ["C", 0.8333, 0.3333, 0.0698], ["C", 0.0, 0.6667, 0.0698], ["C", 0.0, 0.1667, 0.0698], ["Si", 0.1667, 0.5, 0.1119], ["Si", 0.3333, 0.8333, 0.1119], ["Si", 0.1667, 1.0, 0.1119], ["Si", 0.3333, 0.3333, 0.1119], ["Si", 0.5, 0.6667, 0.1119], ["Si", 0.5, 0.1667, 0.1119], ["Si", 0.6667, 0.5, 0.1119], ["Si", 0.8333, 0.8333, 0.1119], ["Si", 0.6667, 1.0, 0.1119], ["Si", 0.8333, 0.3333, 0.1119], ["Si", 0.0, 0.6667, 0.1119], ["Si", 0.0, 0.1667, 0.1119], ["C", 0.1667, 0.6667, 0.1259], ["C", 0.3333, 0.0, 0.1259], ["C", 0.1667, 0.1667, 0.1259], ["C", 0.3333, 0.5, 0.1259], ["C", 0.5, 0.8333, 0.1259], ["C", 0.5, 0.3333, 0.1259], ["C", 0.6667, 0.6667, 0.1259], ["C", 0.8333, 0.0, 0.1259], ["C", 0.6667, 0.1667, 0.1259], ["C", 0.8333, 0.5, 0.1259], ["C", 0.0, 0.8333, 0.1259], ["C", 0.0, 0.3333, 0.1259], ["Si", 0.1667, 0.6667, 0.1678], ["Si", 0.3333, 0.0, 0.1678], ["Si", 0.1667, 0.1667, 0.1678], ["Si", 0.3333, 0.5, 0.1678], ["Si", 0.5, 0.8333, 0.1678], ["Si", 0.5, 0.3333, 0.1678], ["Si", 0.6667, 0.6667, 0.1678], ["Si", 0.8333, 0.0, 0.1678], ["Si", 0.6667, 0.1667, 0.1678], ["Si", 0.8333, 0.5, 0.1678], ["Si", 0.0, 0.8333, 0.1678], ["Si", 0.0, 0.3333, 0.1678], ["C", 1.0, 0.5, 0.1817], ["C", 0.1667, 0.8333, 0.1817], ["C", 0.0, 0.0, 0.1817], ["C", 0.1667, 0.3333, 0.1817], ["C", 0.3333, 0.6667, 0.1817], ["C", 0.3333, 0.1667, 0.1817], ["C", 0.5, 0.5, 0.1817], ["C", 0.6667, 0.8333, 0.1817], ["C", 0.5, 1.0, 0.1817], ["C", 0.6667, 0.3333, 0.1817], ["C", 0.8333, 0.6667, 0.1817], ["C", 0.8333, 0.1667, 0.1817], ["Si", 1.0, 0.5, 0.2238], ["Si", 0.1667, 0.8333, 0.2238], ["Si", 0.0, 0.0, 0.2238], ["Si", 0.1667, 0.3333, 0.2238], ["Si", 0.3333, 0.6667, 0.2238], ["Si", 0.3333, 0.1667, 0.2238], ["Si", 0.5, 0.5, 0.2238], ["Si", 0.6667, 0.8333, 0.2238], ["Si", 0.5, 1.0, 0.2238], ["Si", 0.6667, 0.3333, 0.2238], ["Si", 0.8333, 0.6667, 0.2238], ["Si", 0.8333, 0.1667, 0.2238], ["C", 0.1667, 0.6667, 0.2378], ["C", 0.3333, 0.0, 0.2378], ["C", 0.1667, 0.1667, 0.2378], ["C", 0.3333, 0.5, 0.2378], ["C", 0.5, 0.8333, 0.2378], ["C", 0.5, 0.3333, 0.2378], ["C", 0.6667, 0.6667, 0.2378], ["C", 0.8333, 0.0, 0.2378], ["C", 0.6667, 0.1667, 0.2378], ["C", 0.8333, 0.5, 0.2378], ["C", 0.0, 0.8333, 0.2378], ["C", 0.0, 0.3333, 0.2378], ["H", 0.1667, 0.6667, 0.2615], ["H", 0.3333, 0.0, 0.2615], ["H", 0.1667, 0.1667, 0.2615], ["H", 0.3333, 0.5, 0.2615], ["H", 0.5, 0.8333, 0.2615], ["H", 0.5, 0.3333, 0.2615], ["H", 0.6667, 0.6667, 0.2615], ["H", 0.8333, 0.0, 0.2615], ["H", 0.6667, 0.1667, 0.2615], ["H", 0.8333, 0.5, 0.2615], ["H", 0.0, 0.8333, 0.2615], ["H", 0.0, 0.3333, 0.2615], ["O", 0.7294, 0.5223, 0.9174], ["Tm", 0.932, 0.4947, 0.9183], ["O", 0.8463, 0.1747, 0.6468], ["O", 0.0203, 0.0622, 0.837], ["Tm", 0.8339, 0.9838, 0.6775], ["O", 0.3553, 0.0482, 0.9143], ["O", 0.6575, 0.3453, 0.963], ["O", 0.6535, 0.9272, 0.714], ["O", 0.0064, 0.5967, 0.6916], ["O", 0.0222, 0.3719, 0.7894], ["O", 0.6541, 0.3704, 0.8568], ["Tm", 0.2247, 0.8437, 0.7751], ["O", 0.2446, 0.2472, 0.8006], ["O", 0.7509, 0.2609, 0.8994], ["Tm", 0.6126, 0.8719, 0.8765], ["Tm", 0.2334, 0.4798, 0.9271], ["O", 0.862, 0.662, 0.6458], ["O", 0.3193, 0.6617, 0.7011], ["O", 0.4996, 0.4918, 0.6446], ["Si", 0.1432, 0.2506, 0.722], ["O", 0.168, 0.3709, 0.6474], ["O", 0.7651, 0.8032, 0.8676], ["O", 0.4249, 0.8421, 0.8001], ["Si", 0.6002, 0.4287, 0.9408], ["O", 0.0068, 0.2149, 0.7012], ["O", 0.5253, 0.5634, 0.7161], ["Si", 0.4622, 0.3922, 0.7181], ["Si", 0.8815, 0.2328, 0.8881], ["O", 0.9784, 0.8183, 0.9159], ["O", 0.8815, 0.8764, 0.7149], ["Tm", 0.2217, 0.0576, 0.8293], ["O", 0.3231, 0.0714, 0.7844], ["Si", 0.4076, 0.5527, 0.8606], ["Tm", 0.5969, 0.0686, 0.7325], ["O", 0.18, 0.6222, 0.7549], ["Si", 0.9925, 0.83, 0.9507], ["O", 0.1464, 0.8355, 0.9629], ["O", 0.6271, 0.0806, 0.7788], ["O", 0.1137, 0.1073, 0.7395], ["Si", 0.1627, 0.4727, 0.7714], ["O", 0.3314, 0.6711, 0.9609], ["Tm", 0.8109, 0.8766, 0.8175], ["O", 0.9953, 0.4986, 0.9621], ["Tm", 0.5298, 0.1462, 0.8801], ["O", 0.9714, 0.6107, 0.8672], ["O", 0.2343, 0.4535, 0.8584], ["Tm", 0.3658, 0.5253, 0.672], ["O", 0.6486, 0.3046, 0.6472], ["O", 0.182, 0.3432, 0.9631], ["O", 0.7424, 0.2549, 0.6992], ["Si", 0.316, 0.1667, 0.9272], ["O", 0.1742, 0.6392, 0.9091], ["O", 0.9954, 0.9977, 0.6469], ["O", 0.5176, 0.3376, 0.8037], ["Tm", 0.2287, 0.6802, 0.8628], ["Si", 0.6028, 0.2461, 0.6817], ["Si", 0.6528, 0.9916, 0.9513], ["O", 0.4735, 0.0879, 0.6927], ["O", 0.4999, 0.0764, 0.8337], ["Si", 0.014, 0.7363, 0.8418], ["O", 0.0163, 0.3495, 0.909], ["O", 0.3768, 0.217, 0.8566], ["O", 0.4313, 0.3147, 0.7501], ["Tm", 0.3392, 0.8464, 0.928], ["O", 0.6632, 0.8542, 0.9646], ["O", 0.2978, 0.5408, 0.7955], ["Si", 0.5663, 0.0082, 0.8109], ["O", 0.6113, 0.7218, 0.7933], ["Tm", 0.353, 0.8594, 0.6758], ["O", 0.9944, 0.9726, 0.9647], ["Si", 0.3305, 0.7127, 0.7346], ["O", 0.4678, 0.3193, 0.9187], ["O", 0.6736, 0.8399, 0.6467], ["O", 0.1785, 0.157, 0.9111], ["Tm", 0.0813, 0.2894, 0.8267], ["Si", 0.4506, 0.6994, 0.7981], ["O", 0.9949, 0.5114, 0.6414], ["O", 0.9216, 0.276, 0.854], ["O", 0.5174, 0.4989, 0.8492], ["Si", 0.5145, 0.347, 0.8393], ["O", 0.7964, 0.1373, 0.9631], ["Si", 0.9834, 0.938, 0.7445], ["O", 0.5867, 0.9541, 0.9187], ["O", 0.4447, 0.6913, 0.8388], ["O", 0.0555, 0.8459, 0.7552], ["O", 0.1461, 0.7542, 0.8204], ["O", 0.3398, 0.6814, 0.6447], ["Tm", 0.6676, 0.7691, 0.7418], ["O", 0.3577, 0.8775, 0.7329], ["O", 0.4446, 0.6206, 0.8936], ["O", 0.6734, 0.9691, 0.8304], ["Tm", 0.9525, 0.3562, 0.678], ["O", 0.3209, 0.1604, 0.9634], ["O", 0.4502, 0.7117, 0.7557], ["Tm", 0.9918, 0.989, 0.8873], ["O", 0.565, 0.3586, 0.6979], ["O", 0.866, 0.9227, 0.7698], ["Si", 0.9964, 0.6499, 0.6597], ["O", 0.5076, 0.992, 0.9659], ["O", 0.1487, 0.8007, 0.6468], ["Si", 0.375, 0.2451, 0.7826], ["O", 0.5292, 0.5026, 0.9622], ["O", 0.4896, 0.9879, 0.6433], ["O", 0.1853, 0.3892, 0.7434], ["O", 0.0978, 0.8882, 0.8603], ["O", 0.8675, 0.7065, 0.8261], ["O", 0.2966, 0.3185, 0.7022], ["Tm", 0.7488, 0.5954, 0.872], ["O", 0.3977, 0.8704, 0.8793], ["O", 0.8379, 0.0635, 0.8924], ["O", 0.8581, 0.6856, 0.9658]]}, "definitions": "The barrier for holes is the channel's valence edge less the insulator's, and that for electrons is the insulator's conduction edge less the channel's. By our own rule, the glass's valence edge passes over one filled level for every 20 anions, which in oxides usually puts it 0.2 to 0.7 eV under the highest, and with nitrogen can put it further. Its conduction edge passes over up to as many empty levels that are spread over fewer than ten atoms.", "run_times": ["r²SCAN and HSE06 on the channel's crystal in our DFT code (8 atoms): 8 s on 16 vCPUs (Intel Xeon).", "melt, quench and vibrations of the glass with PET-MAD, 6 runs (110 atoms): 1,064 to 2,421 s each on 4 vCPUs (AMD EPYC, Intel Xeon).", "r²SCAN relaxation of the glass in our DFT code, 6 runs (110 atoms): 230 to 1,278 s each on 16 vCPUs (AMD EPYC, Intel Xeon).", "levels of the glass in our DFT code, once with HSE06 and twice with dielectric-dependent PBE0, 6 runs (110 atoms): 222 to 451 s each on 16 vCPUs (AMD EPYC, Intel Xeon).", "melt and quench of the insulator on the channel with PET-MAD, 10 runs (279 atoms): 735 to 2,079 s each on 16 vCPUs (AMD EPYC, Intel Xeon).", "r²SCAN relaxation of the stack in our DFT code, 10 runs (375 atoms): 223 to 399 s each on 16 vCPUs (AMD EPYC, Intel Xeon)."]}